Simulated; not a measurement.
{"series": "Permittivity and gap: perovskite ATiO₃ with 2 Y for Ti and 1 O vacancy in 8 formula units, in the lowest arrangement found, stress-free", "what_changes": "A", "about": "These values are gathered from the members' own records, and the series may have further members that aren't given here. A pair of members is compared in the methods that have both. The methods disagree on it if two put it in opposite orders, each by more than any stated margin, and it's otherwise too close to tell if one is within that margin. Signs are counted likewise. A percentage is null where the mean size is within the margin. Agreement between methods doesn't show that they're right.", "quantities": [{"quantity": "1000 over the mean static permittivity", "methods_and_checks": [{"for": ["Ba"], "about": "DFT in VASP at 0 K, in small ordered cells, from structures that the learned potential PET-MAD proposed. Each functional has its own relaxations. A ferroelectric cell's permittivity is that of one frozen domain. So a dopant or strain that makes it more polar can lower it here, and yet raise it at room temperature, by bringing the Curie point nearer. No such permittivity has a check against measurements. Of the checks against measurements that bear on such cells, r²SCAN+rVV10 passed 2 and missed 3, as the members' records say. It missed the check of changes with doping and alloying. A doped cell is one arrangement in one shape of cell, either of which can decide the sign of a change."}, {"for": ["Ca"], "about": "DFT in VASP at 0 K, in small ordered cells, from structures that the learned potential PET-MAD proposed. Each functional has its own relaxations. A ferroelectric cell's permittivity is that of one frozen domain. So a dopant or strain that makes it more polar can lower it here, and yet raise it at room temperature, by bringing the Curie point nearer. No such permittivity has a check against measurements. Of the checks against measurements that bear on such cells, r²SCAN+rVV10 passed 2 and missed 3, as the members' records say. It missed the check of changes with doping and alloying. A doped cell is one arrangement in one shape of cell, either of which can decide the sign of a change. Undoped CaTiO₃'s permittivity in r²SCAN+rVV10 is about 290 to 590 along its axes, against a measured 170 at room temperature (quoted by Železný and others)."}, {"for": ["Sr"], "about": "DFT in VASP at 0 K, in small ordered cells, from structures that the learned potential PET-MAD proposed. Each functional has its own relaxations. A ferroelectric cell's permittivity is that of one frozen domain. So a dopant or strain that makes it more polar can lower it here, and yet raise it at room temperature, by bringing the Curie point nearer. No such permittivity has a check against measurements. Of the checks against measurements that bear on such cells, r²SCAN+rVV10 passed 2 and missed 3, as the members' records say. It missed the check of changes with doping and alloying. A doped cell is one arrangement in one shape of cell, either of which can decide the sign of a change. Undoped SrTiO₃ is slightly ferroelectric here in r²SCAN+rVV10 and PBEsol, but not in the LDA, so a change that undoes this can raise its permittivity. The real crystal isn't polar even when cold, because of its ions' quantum motion, which is left out here."}], "members": [{"member": "Ba", "note": "By formal charges, its ions' shifts give a polarisation in µC/cm² of 18.1 in r²SCAN+rVV10, 18.7 in PBEsol and 17.3 in the LDA.", "r²SCAN+rVV10": 40.0, "PBEsol": 35.6, "LDA": 34.9}, {"member": "Ca", "note": "By formal charges, its ions' shifts give a polarisation in µC/cm² of 20.7 in r²SCAN+rVV10, 21.1 in PBEsol and 20.2 in the LDA. Its own record lists a doubt.", "r²SCAN+rVV10": 31.2, "PBEsol": 30.0, "LDA": 28.4}, {"member": "Sr", "note": "By formal charges, its ions' shifts give a polarisation in µC/cm² of 13.8 in r²SCAN+rVV10, 14.6 in PBEsol and 13.7 in the LDA. Its own record lists a doubt.", "r²SCAN+rVV10": 33.2, "PBEsol": 32.3, "LDA": 29.7}], "agreement": {"margin": 0.5, "all methods": {"on_each_member's_sign": {"agree": 3, "disagree": 0}, "on_each_pair's_order": {"agree": 3, "disagree": 0}}, "PBEsol against r²SCAN+rVV10": {"on_each_member's_sign": {"agree": 3, "disagree": 0}, "on_each_pair's_order": {"agree": 3, "disagree": 0}, "mean_difference": -2.17, "mean_absolute_difference_as_percent_of_the_mean_size": 6.2, "mean_absolute_difference_in_changes_between_members_as_percent_of_their_mean_size": 39.8}, "LDA against r²SCAN+rVV10": {"on_each_member's_sign": {"agree": 3, "disagree": 0}, "on_each_pair's_order": {"agree": 3, "disagree": 0}, "mean_difference": -3.8, "mean_absolute_difference_as_percent_of_the_mean_size": 10.9, "mean_absolute_difference_in_changes_between_members_as_percent_of_their_mean_size": 26.1}}}, {"quantity": "the permittivity between fields of ±1 MV/cm along the most polarisable axis", "methods_and_checks": ["DFT in VASP at 0 K, in small ordered cells, from structures that the learned potential PET-MAD proposed. Each functional has its own relaxations. Of the checks against measurements that bear on such cells, r²SCAN+rVV10 passed none and missed 1, as the members' records say. A doped cell is one arrangement in one shape of cell, either of which can decide the sign of a change."], "members": [{"member": "Ba", "r²SCAN+rVV10": 25.7, "PBEsol": 29.2, "LDA": 29.0}, {"member": "Ca", "note": "Its own record lists a doubt.", "r²SCAN+rVV10": 49.7, "PBEsol": 54.3, "LDA": 48.4}, {"member": "Sr", "note": "Its own record lists a doubt.", "r²SCAN+rVV10": 35.0, "PBEsol": 35.6, "LDA": 50.6}], "agreement": {"margin": 1.5, "all methods": {"on_each_member's_sign": {"agree": 3, "disagree": 0}, "on_each_pair's_order": {"agree": 2, "disagree": 1}}, "PBEsol against r²SCAN+rVV10": {"on_each_member's_sign": {"agree": 3, "disagree": 0}, "on_each_pair's_order": {"agree": 3, "disagree": 0}, "mean_difference": 2.9, "mean_absolute_difference_as_percent_of_the_mean_size": 7.9, "mean_absolute_difference_in_changes_between_members_as_percent_of_their_mean_size": 16.7}, "LDA against r²SCAN+rVV10": {"on_each_member's_sign": {"agree": 3, "disagree": 0}, "on_each_pair's_order": {"agree": 2, "disagree": 1}, "mean_difference": 5.87, "mean_absolute_difference_as_percent_of_the_mean_size": 18.3, "mean_absolute_difference_in_changes_between_members_as_percent_of_their_mean_size": 70.4}}}, {"quantity": "the gap, in eV", "methods_and_checks": ["DFT in VASP at 0 K, in small ordered cells, from structures that the learned potential PET-MAD proposed. Each functional has its own relaxations, but for the hybrids and any G₀W₀, which are on the r²SCAN+rVV10 structures. Of the checks against measurements that bear on such cells, HSE06 passed 1 and missed none, as the members' records say. A doped cell is one arrangement in one shape of cell, either of which can decide the sign of a change."], "members": [{"member": "Ba", "r²SCAN+rVV10": 3.12, "PBEsol": 2.8, "LDA": 2.75, "HSE06": 4.27, "dielectric-dependent hybrid": 4.55}, {"member": "Ca", "note": "Its own record lists a doubt.", "r²SCAN+rVV10": 3.58, "PBEsol": 3.17, "LDA": 3.11, "HSE06": 4.82, "dielectric-dependent hybrid": 5.13}, {"member": "Sr", "note": "Its own record lists a doubt.", "r²SCAN+rVV10": 3.39, "PBEsol": 3.0, "LDA": 2.94, "HSE06": 4.58, "dielectric-dependent hybrid": 4.91}], "agreement": {"margin": 0.02, "all methods": {"on_each_member's_sign": {"agree": 3, "disagree": 0}, "on_each_pair's_order": {"agree": 3, "disagree": 0}}, "PBEsol against r²SCAN+rVV10": {"on_each_member's_sign": {"agree": 3, "disagree": 0}, "on_each_pair's_order": {"agree": 3, "disagree": 0}, "mean_difference": -0.373, "mean_absolute_difference_as_percent_of_the_mean_size": 11.1, "mean_absolute_difference_in_changes_between_members_as_percent_of_their_mean_size": 19.6}, "LDA against r²SCAN+rVV10": {"on_each_member's_sign": {"agree": 3, "disagree": 0}, "on_each_pair's_order": {"agree": 3, "disagree": 0}, "mean_difference": -0.43, "mean_absolute_difference_as_percent_of_the_mean_size": 12.8, "mean_absolute_difference_in_changes_between_members_as_percent_of_their_mean_size": 21.7}, "HSE06 against r²SCAN+rVV10": {"on_each_member's_sign": {"agree": 3, "disagree": 0}, "on_each_pair's_order": {"agree": 3, "disagree": 0}, "mean_difference": 1.19, "mean_absolute_difference_as_percent_of_the_mean_size": 35.5, "mean_absolute_difference_in_changes_between_members_as_percent_of_their_mean_size": 19.6}, "dielectric-dependent hybrid against r²SCAN+rVV10": {"on_each_member's_sign": {"agree": 3, "disagree": 0}, "on_each_pair's_order": {"agree": 3, "disagree": 0}, "mean_difference": 1.5, "mean_absolute_difference_as_percent_of_the_mean_size": 44.6, "mean_absolute_difference_in_changes_between_members_as_percent_of_their_mean_size": 26.1}}}]}